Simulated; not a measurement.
{"fragment": "Al(C2H5)2Cl", "formula": "AlC4H10Cl", "face": "θ-CuAl₂(001)", "about": "Part of a network of reactions for the thermal atomic layer deposition of CuAl2 on itself. The slab was cut from the crystal at rev-vdW-DF2's lattice (a = 6.044, c = 4.870 Å), and is 7.1 Å thick, with its lowest 55% of atoms held and Al outermost. In rev-vdW-DF2 it had the lowest surface energy of 29 endings of 9 low-index faces that aren't polar, each in its smallest cell, at chemical potentials midway between those of the film's equilibria with its two neighbouring solids. In rev-vdW-DF2's tests of this slab with Cl, CO and an adatom, a finer k-mesh than the energies' moved an energy of adsorption by up to 0.07 eV (5.8%), a wider cell (where the site was the same) by 0.02 eV (1.8%), and more held layers by 0.10 eV (8.0%), where the percentages are of those energies' mean size. The film is taken to be this form of the crystal, though it may grow in another, or be amorphous.", "method": "Plane-wave PAW DFT. rev-vdW-DF2 made the structures and vibrations, from starts that learned potentials proposed, and r²SCAN+rVV10, optB88-vdW and RPBE are single points on those structures. optB88-vdW is close kin to rev-vdW-DF2, so their agreement shows little, and RPBE has no dispersion, so it binds large fragments too weakly. A star marks what is adsorbed. Each fragment is alone in its cell on a clean face, where a film that grows is crowded and rough. Energies are electronic, with no zero-point energy unless they say so. The slab is Al64Cu24, with its lowest 48 atoms held, in a cell of 1.46 nm² by 25 Å, with a dipole correction. Its k-mesh is 3×3 for structures and 3×3 for energies, which are extrapolated from a Gaussian smearing of 0.2 eV. Each energy had a search for lower electronic states. rev-vdW-DF2's also tested for a magnet, and the other methods have spin only where it found one. Free molecules and solids were relaxed in rev-vdW-DF2 too, in cells and meshes of their own, and each method has one cutoff for them and the slab. Atoms count as bonded within 1.22 times the sum of their covalent radii plus 0.1 Å, and hollows of different stacking aren't told apart. Wavenumbers are with the slab held still, so by the reduced mass the stretch of a bond to one of its atoms is too low, by up to about half where that atom is much the lighter.", "search": "The learned potential PET-MAD relaxed 112 starts, which were made by docking it at random sites. It then tried 96 changes to the lowest. Another learned potential relaxed 144 more starts. DFT relaxed 5 of the proposed structures.", "known_errors": ["Against 9 binding energies of H, O and small molecules on Ru, Rh and Ir, derived from measurements, the mean absolute error was 0.33 eV (29% of the mean size) in rev-vdW-DF2, 0.49 (43%) in r²SCAN+rVV10, 0.33 (29%) in optB88-vdW and 0.29 (25%) in RPBE. In rev-vdW-DF2, all of them were too strong. RPBE's error is mostly that of NH₃ and two alkanes, which it binds too weakly or not at all. In rev-vdW-DF2, 7 differences between them of over 0.2 eV (0.61 on average) were 25% off, and 100% had the right sign. So rev-vdW-DF2 missed our pass mark (0.2 eV and 25%, with differences under 50% off and 85% right in sign). Trends between faces are barely tested. No measured case had a halogen, a precursor or a large ligand, or was on Mo or a compound.", "In all 26 whole reactions that were checked against tabulated enthalpies (of metal halides, carbonyls and RuO₄), all four methods put the way from the gaseous precursor to the film too far uphill, by a mean 1.6 to 1.9 eV a molecule (47% to 57% of the mean size). Their spread doesn't show this error, and how it's shared among the steps is unknown.", "A random 75 early fragments were searched again, about three times as hard and from another seed. In rev-vdW-DF2 that found a state over 0.1 eV lower (3% of a mean formation energy) in 6 of them, by at most 0.8 eV. The larger ones among them had had about 50 to 65 starts on PET-MAD, where later ones have 112."], "first_starts_that_became_something_else_on_PET-MAD": {"Al(C2H5)Cl* + C2H5*": 2}, "adsorption_energy_eV": {"reaction": "Al(C2H5)2Cl(g) → Al(C2H5)2Cl*", "rev-vdW-DF2": -1.5, "r²SCAN+rVV10": -1.59, "optB88-vdW": -1.58, "RPBE": -0.5, "range": "1.09 eV, 84% of their mean size (0.09 eV without RPBE)", "signs": "agree"}, "formation_energy_eV": {"reaction": "Al(solid) + 4 CH4(g) + HCl(g) → Al(C2H5)2Cl* + 3.5 H2(g)", "rev-vdW-DF2": 0.23, "r²SCAN+rVV10": 0.42, "optB88-vdW": -0.08, "RPBE": 1.64, "range": "1.72 eV, 290% of their mean size (0.50 eV without RPBE)", "signs": "differ"}, "desorption": {"about": "Whole, by detailed balance with an ideal gas, assuming that every collision sticks with no barrier, on 15 sites a nm². It may react sooner. The adsorbate's atoms vibrate harmonically on a rigid slab, with imaginary modes and those under 50 cm⁻¹ raised to that, which understates the entropy of what is loosely bound.", "°C": [200, 300, 400], "rev-vdW-DF2_zero_point_change_on_adsorbing_eV": -0.0, "free_energy_of_adsorption_at_10_Pa_eV": {"rev-vdW-DF2": [-0.19, 0.07, 0.33], "r²SCAN+rVV10": [-0.29, -0.02, 0.24], "optB88-vdW": [-0.27, -0.01, 0.25], "RPBE": [0.81, 1.07, 1.33]}, "log10_rate_constant_per_s": {"rev-vdW-DF2": [1.8, 4.5, 6.3], "r²SCAN+rVV10": [0.8, 3.6, 5.6], "optB88-vdW": [1.0, 3.7, 5.7], "RPBE": [12.5, 13.2, 13.8], "range": [11.7, 9.6, 8.2], "range_without_RPBE": [1.0, 0.9, 0.7]}}, "in_rev-vdW-DF2": {"bonded": "Al to 2 Al; Cl to 1 Al", "bonds_to_the_slab_Å": {"Al1–Al(s)": [2.82, 2.82], "Cl16–Al(s)": [2.38]}, "own_bonds_Å": {"Al1–C2": 2.0, "C2–C5": 1.53, "Al1–C9": 2.0, "C9–C12": 1.53, "Al1–Cl16": 2.33}, "bader_charge_e": -0.47, "bader_charges_e": {"Al1": 1.86, "C2": -0.65, "C5": 0.03, "C9": -0.65, "C12": 0.03, "Cl16": -0.88}, "work_function_eV": {"clean": 4.06, "with_it": 4.11}, "largest_move_of_a_slab_atom_Å": 0.22, "wavenumbers_cm-1": "31 51 53 60 68 83 92 113 118 152 177 183 211 237 253 347 501 542 603 628 876 903 930 938 986 990 1157 1161 1203 1209 1354 1360 1385 1392 1433 1439 1444 1452 2884 2885 2905 2908 2930 2932 2956 2956 2981 2988", "poses_and_their_eV_above_it_on_the_structures_mesh": [["Al to 2 Al; Cl to 1 Al", 0.0], ["Al to 2 Al; Cl to 1 Al", 0.02], ["Al to 3 Al and 1 Cu; C to 1 Al; Cl to 1 Al", 0.23]], "structure_Å": "Al1 0.00 0.00 2.42; C2 1.57 -0.86 3.31; H3 1.18 -1.09 4.32; H4 1.79 -1.84 2.85; C5 2.86 -0.02 3.42; H6 3.27 0.21 2.42; H7 2.69 0.93 3.93; H8 3.65 -0.56 3.98; C9 -0.84 1.60 3.27; H10 -1.14 1.21 4.26; H11 -1.79 1.88 2.77; C12 0.05 2.84 3.44; H13 -0.47 3.65 3.97; H14 0.96 2.61 4.01; H15 0.37 3.24 2.47; Cl16 -1.66 -1.64 2.54; Al(s) 1.03 -0.87 -0.05; Al(s) -0.87 1.03 -0.05; Al(s) -2.00 -1.99 0.21"}, "run_times": ["a search for a fragment's poses with the learned potential PET-MAD (104 atoms): 1,271 s on 16 vCPUs (Intel Xeon).", "relaxations with a learned potential, and not DFT (104 atoms): 32 s on one shared H100.", "rev-vdW-DF2 relaxation of a slab, 6 runs (88 to 104 atoms): 45 to 511 s each on 16 vCPUs (AMD EPYC).", "rev-vdW-DF2 single point on a slab, with a search for lower electronic states, 3 runs (88 to 104 atoms): 29 to 394 s each on 16 vCPUs (AMD EPYC).", "r²SCAN+rVV10 single point on a slab, with a search for lower electronic states, 2 runs (88 to 104 atoms): 112 to 250 s each on 16 vCPUs (AMD EPYC).", "optB88-vdW single point on a slab, with a search for lower electronic states, 2 runs (88 to 104 atoms): 32 to 67 s each on 16 vCPUs (AMD EPYC).", "RPBE single point on a slab, with a search for lower electronic states, 2 runs (88 to 104 atoms): 34 to 62 s each on 16 vCPUs (AMD EPYC).", "rev-vdW-DF2 force constants of an adsorbate by finite differences in the DFT code, 3 runs (104 atoms): 1,133 to 2,554 s each on 16 vCPUs (AMD EPYC, Intel Xeon)."]}